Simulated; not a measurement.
{"formula": "CdTe", "space_group": "F-43m", "property": "effective masses", "method": {"name": "r²SCAN+rVV10 without spin–orbit coupling or phonons, as the bare bands' conductivity masses, averaged over each edge's carriers at 300 K", "program": "The DFT code and BoltzTraP2 26.3.1", "known_error": "In our tests against HSE06 with spin–orbit coupling, r²SCAN's mean masses were 8% off for the electrons of 12 semiconductors and 13% off for the holes of nine, which were mostly too light."}, "notes": ["The distance to the next band is the least at one k-point, among the states within 0.1 eV of the edge.", "Spin–orbit coupling on its heavy atoms can change the masses markedly.", "Spin–orbit coupling splits a degenerate valence top, and in our tests on nine cubic crystals made the holes' density-of-states mass 1.8 times lighter.", "The remaining notes are on the crystal's structure and ground state.", "Without spin–orbit coupling, a narrow gap in r²SCAN+rVV10 of a compound of Sb, Te, Hg or Tl can be too wide as well as too narrow.", "With spin–orbit coupling a gap in r²SCAN+rVV10 is usually too narrow, so it needn't be nearer the real one than the gap without."], "values": {"electron_mass_mₑ": 0.1, "electron_density_of_states_mass_mₑ": 0.094, "effective_density_of_conduction_states_at_300_K_per_cm3": 7.2e+17, "conduction_bottom_at": "Γ", "distance_to_the_next_conduction_band_eV": 3.71, "hole_mass_mₑ": 0.57, "hole_density_of_states_mass_mₑ": 1.7, "effective_density_of_valence_states_at_300_K_per_cm3": 5.5e+19, "valence_top_at": "Γ", "distance_to_the_next_valence_band_eV": 0.0}, "measured": ["The measured electron mass is 0.096 mₑ, a polaron mass, which includes the coupling to phonons (quoted by Dremin et al., arXiv:cond-mat/0501516, 2005).", "The measured hole mass is 0.72 mₑ, of the heavy hole (quoted by Mikhailov et al., arXiv:2304.07135, 2023).", "Measured: electron mass 0.096 m_e (zincblende, 298 K).", "Measured: electron mass 0.1 m_e (298 K).", "Measured: hole mass 0.66 m_e (zincblende).", "Measured: hole mass 0.63 m_e."], "structure": {"cell": {"a": 6.52}, "sites": [["Cd", "4a", 0, 0, 0], ["Te", "4c", 0.25, 0.25, 0.25]], "relaxed_in": "r²SCAN+rVV10", "starting_structure": "a measured one from the Crystallography Open Database"}, "ground_state": {"method": "r²SCAN+rVV10", "program": "dft", "energy_above_hull_meV_per_atom": 0, "magnetic_order": "none"}, "notes_on_the_results": {"notes": ["Three bands meet at the valence top."]}, "run_times": {"this_property": ["r²SCAN+rVV10 single point with band energies, 6 runs (2 atoms, 5×5×5 k-mesh): from 5 s (bands at 35 k-points) to 35 s (bands at 320 k-points) on 4 vCPUs (Intel Xeon), summing to 83 s.", "BoltzTraP2, band interpolation and Boltzmann transport (2 atoms, 4 bands, 364 irreducible k-points): 26 s on 4 vCPUs (AMD EPYC).", "Together these used 7.3 vCPU-minutes."]}}